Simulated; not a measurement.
{"step": "CH3C(CH2)N* → CH3C(CH)N* + H*", "face": "NiAl(110)", "about": "Part of a network of reactions for the thermal atomic layer deposition of NiAl on itself. The slab was cut from the crystal at rev-vdW-DF2's lattice (a = 2.881 Å), and is 6.2 Å thick, with its lowest 50% of atoms held and Al and Ni outermost. In rev-vdW-DF2 it had the lowest surface energy of 8 endings of 5 low-index faces that aren't polar, each in its smallest cell, at chemical potentials midway between those of the film's equilibria with its two neighbouring solids. In rev-vdW-DF2's tests of this slab with Cl, CO and an adatom, a finer k-mesh than the energies' moved an energy of adsorption by up to 0.02 eV (1.2%), a wider cell (where the site was the same) by 0.01 eV (1.1%), and more held layers by 0.04 eV (2.9%), where the percentages are of those energies' mean size.", "method": "Plane-wave PAW DFT in our DFT code. rev-vdW-DF2 made the structures and vibrations, from starts that learned potentials proposed, and r²SCAN+rVV10, optB88-vdW and RPBE are single points on those structures. optB88-vdW is close kin to rev-vdW-DF2, so their agreement shows little, and RPBE has no dispersion, so it binds large fragments too weakly. A star marks what is adsorbed. Each fragment is alone in its cell on a clean face, where a film that grows is crowded and rough. Energies are electronic, with no zero-point energy unless they say so. The slab is Al32Ni32, with its lowest 32 atoms held, in a cell of 0.94 nm² by 22.5 Å, with a dipole correction. Its k-mesh is 2×2 shifted for structures and 3×3 for energies, which are extrapolated from a Gaussian smearing of 0.2 eV. Each energy had a search for lower electronic states. rev-vdW-DF2's also tested for a magnet, and the other methods have spin only where it found one. Wavenumbers are with the slab held still, so by the reduced mass the stretch of a bond to one of its atoms is too low, by up to about half where that atom is much the lighter. Reactants and products are each at their lowest found, and apart, from runs that aren't among those timed here. Atoms count as bonded within 1.22 times the sum of their covalent radii plus 0.1 Å, and hollows of different stacking aren't told apart.", "search": "The learned potential PET-MAD began 18 scans and 40 guesses with the bonds half made, and refined the lowest, which it also tried at 24 other places. Another learned potential climbed from 32 copies of the lowest tops. DFT tried 1 of the lowest paths, and a lower one may exist. Moves between sites and conformers are taken to be faster than the step. One calculator jumped between all these structures, which is the likely cause of any warning on its trajectory's energy.", "known_errors": ["Against 15 barriers of small molecules on Ru, Rh, Ir and NiAl, derived from measurements (three are those of functionals that match molecular beams, one of them RPBE), the mean absolute error was 0.41 eV (46% of the mean size) in rev-vdW-DF2, 0.50 (55%) in r²SCAN+rVV10, 0.35 (39%) in optB88-vdW and 0.16 (18%) in RPBE. On average rev-vdW-DF2 put the 7 from the gas 0.56 eV (77%) too low, the 5 splittings on the surface 0.29 eV (31%) too low and the 3 recombinations 0.28 eV (22%) too high. In rev-vdW-DF2, 29 differences between them of over 0.2 eV (0.87 on average) were 58% off, and 86% had the right sign. So rev-vdW-DF2 missed our pass mark (0.2 eV and 25%, with differences under 50% off and 85% right in sign). RPBE met it. Trends between faces are barely tested. No measured case had a halogen, a precursor or a large ligand, or was on Mo or a silicide.", "A random 162 steps were searched again on PET-MAD alone, about three times as hard and from another seed. In rev-vdW-DF2 its top was over 0.1 eV lower (about 14% of a typical barrier) in 24, and that much higher in 11. Only 10 of the lower ones were converged saddles that lead to the products, and those were at most 0.5 eV lower.", "As a test of the program alone, VASP made r²SCAN+rVV10 single points on the same structures for 1099 steps of smaller fragments without spin. Its barriers differed from our DFT code's by a mean 0.004 eV (0.6% of their mean size), and by at most 0.03."], "outcome": "The top is a saddle that was converged on DFT's forces, with a negative curvature along its mode. DFT relaxations from its two sides gave the structures before and after it. Those could stop at 0.05 eV/Å, so either may be a shelf and no true minimum.", "top_above_the_reactants_eV": {"rev-vdW-DF2": 0.68, "r²SCAN+rVV10": 0.58, "optB88-vdW": 0.78, "RPBE": 0.76, "range": "0.20 eV, 29% of their mean size (0.20 eV without RPBE)"}, "reaction_energy_eV": {"rev-vdW-DF2": 0.14, "r²SCAN+rVV10": -0.02, "optB88-vdW": 0.24, "RPBE": 0.21, "range": "0.26 eV, 170% of their mean size (0.26 eV without RPBE)", "signs": "too near zero to tell"}, "rates": {"about": "By transition-state theory, at kT/h over the highest in free energy of the top and the two sides, with no tunnelling, diffusion or count of equivalent paths. Where two fragments meet, a constant is per site, and is to be multiplied by both coverages. The adsorbate's atoms vibrate harmonically on a rigid slab, with imaginary modes and those under 50 cm⁻¹ raised to that, which understates the entropy of what is loosely bound.", "°C": [200, 300, 400], "forward": {"rev-vdW-DF2_zero_point_change_to_the_top_eV": -0.15, "rev-vdW-DF2_prefactor_over_the_top_at_300_°C_per_s": "6.9e+12", "log10_rate_constant_per_s": {"rev-vdW-DF2": [7.2, 8.2, 9.0], "r²SCAN+rVV10": [8.2, 9.0, 9.7], "optB88-vdW": [6.1, 7.3, 8.2], "RPBE": [6.3, 7.5, 8.3], "range": [2.1, 1.7, 1.5], "range_without_RPBE": [2.1, 1.7, 1.5]}}, "backward": {"rev-vdW-DF2_zero_point_change_to_the_top_eV": -0.01, "rev-vdW-DF2_prefactor_over_the_top_at_300_°C_per_s": "9.3e+12", "log10_rate_constant_per_s": {"rev-vdW-DF2": [7.3, 8.4, 9.1], "r²SCAN+rVV10": [6.7, 7.8, 8.6], "optB88-vdW": [7.3, 8.3, 9.0], "RPBE": [7.2, 8.2, 9.0], "range": [0.6, 0.6, 0.5], "range_without_RPBE": [0.6, 0.6, 0.5]}}}, "in_rev-vdW-DF2": {"apart": {"CH3C(CH2)N*": "C to 1 Al; C to 1 Ni; N to 1 Al and 2 Ni", "CH3C(CH)N*": "C to 1 Al and 2 Ni; C to 1 Ni; N to 2 Al and 1 Ni", "H*": "H to 1 Al and 2 Ni"}, "along_the_path": {"before": {"eV_against_the_top_on_the_structures_mesh": -0.62, "parting_C1–H3_Å": 1.13, "bonded": "C to 1 Al and 1 Ni; C to 1 Ni; N to 2 Al and 1 Ni"}, "top": {"eV_against_the_top_on_the_structures_mesh": 0.0, "parting_C1–H3_Å": 1.75, "bonded": "C to 1 Al and 2 Ni; H to 1 Ni; C to 1 Ni; N to 2 Al and 1 Ni"}, "after": {"eV_against_the_top_on_the_structures_mesh": -0.48, "parting_C1–H3_Å": 2.96, "bonded": "C to 1 Al and 2 Ni; H to 1 Al and 2 Ni; C to 1 Ni; N to 2 Al and 1 Ni"}}, "at_the_top": {"bonds_to_the_slab_Å": {"C1–Ni(s)": [2.02, 2.17], "C1–Al(s)": [2.26], "H3–Ni(s)": [1.5], "C4–Ni(s)": [2.02], "N9–Al(s)": [1.91, 1.94], "N9–Ni(s)": [2.07]}, "own_bonds_Å": {"C1–H2": 1.1, "C1–C4": 1.45, "C4–C5": 1.5, "C5–H6": 1.1, "C5–H7": 1.1, "C5–H8": 1.1, "C4–N9": 1.37}, "bader_charge_e": -1.86, "bader_charges_e": {"C1": -0.57, "H2": 0.04, "H3": -0.11, "C4": 0.36, "C5": 0.03, "H6": 0.03, "H7": 0.01, "H8": 0.03, "N9": -1.68}, "work_function_eV": {"clean": 4.89, "with_it": 4.17}, "d_band_centre_of_the_bonded_atoms_when_clean_eV": -1.53, "largest_move_of_a_slab_atom_Å": 0.33, "wavenumbers_cm-1": "750i 127 160 180 281 301 322 359 397 544 567 644 810 882 974 1005 1096 1246 1302 1349 1422 1425 1822 2928 2930 2991 3029", "structure_Å": "C1 0.00 0.00 1.46; H2 0.46 -0.66 2.22; H3 -1.70 -0.42 1.38; C4 0.01 1.39 1.85; C5 0.75 1.88 3.07; H6 0.03 1.98 3.91; H7 1.54 1.18 3.37; H8 1.18 2.87 2.88; N9 -0.75 2.27 1.12; Al(s) 1.42 -0.92 -0.03; Ni(s) 0.73 1.39 -0.04; Ni(s) -1.17 -0.80 0.03; Al(s) -0.37 3.89 0.11; Al(s) -2.11 1.62 -0.04"}}, "run_times": ["a search for a fragment's poses with the learned potential PET-MAD (73 atoms): 148 s on 16 vCPUs (AMD EPYC).", "a search for a step's saddles with the learned potential PET-MAD (73 atoms): 883 s on 16 vCPUs (AMD EPYC).", "rev-vdW-DF2 search for a saddle and its ends in our DFT code, with the learned potential PET-MAD choosing the steps (73 atoms): 430 s on 16 vCPUs (AMD EPYC).", "rev-vdW-DF2 relaxation of a slab in our DFT code (64 atoms): 23 s on 16 vCPUs (AMD EPYC).", "rev-vdW-DF2 single point on a slab in our DFT code, with a search for lower electronic states, 3 runs (64 to 73 atoms): 11 to 324 s each on 16 vCPUs (AMD EPYC).", "r²SCAN+rVV10 single point on a slab in our DFT code, with a search for lower electronic states, 2 runs (64 to 73 atoms): 71 to 146 s each on 16 vCPUs (AMD EPYC).", "optB88-vdW single point on a slab in our DFT code, with a search for lower electronic states, 2 runs (64 to 73 atoms): 18 to 46 s each on 16 vCPUs (AMD EPYC).", "RPBE single point on a slab in our DFT code, with a search for lower electronic states, 2 runs (64 to 73 atoms): 17 to 26 s each on 16 vCPUs (AMD EPYC).", "searches for saddles and their ends with a learned potential, and not DFT (73 atoms): 25 s on one shared H100.", "rev-vdW-DF2 force constants of an adsorbate by finite differences in our DFT code, 2 runs (73 atoms): 270 to 470 s each on 16 vCPUs (AMD EPYC)."]}